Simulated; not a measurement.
{"formula": "Bi3AuO6", "space_group": "Cmc2_1", "property": "band gap", "method": {"name": "HSE06, without phonons or spin–orbit coupling, but for the values that name the coupling", "program": "dft", "known_error": "In our tests on 150 semiconductors to which it gave 1 to 4 eV, HSE06 missed the measured gap by 0.3 eV on average, and was up to about 1 eV too narrow in ionic ones."}, "notes": ["The change that spin–orbit coupling makes to the gap is from HSE06 made self-consistent with it.", "In our tests on 16 gaps under 4 eV, HSE06 with the coupling was 0.2 eV narrower than measured on average, and it can be 1 eV narrower in an ionic crystal.", "Coordinates of k are in the reciprocal axes of the conventional cell."], "values": {"band_gap_eV": 2.8, "gap_type": "indirect", "valence_top_at": "Γ", "conduction_bottom_at": "zone-boundary point k = (0, 1, 0)", "least_direct_gap_eV": 2.86, "least_direct_gap_at": "Γ", "band_gap_with_spin_orbit_eV": 2.73, "least_direct_gap_with_spin_orbit_eV": 2.79}, "structure": {"cell": {"a": 8.68, "b": 13.442, "c": 5.573}, "sites": [["Bi", "4a", 0, 0.0918, 0], ["Bi", "8b", 0.2322, 0.3791, 0.049], ["Au", "4a", 0, 0.3051, 0.4354], ["O", "4a", 0, 0.1695, 0.5883], ["O", "4a", 0, 0.4269, 0.2337], ["O", "8b", 0.1529, 0.0049, 0.7595], ["O", "8b", 0.2309, 0.3059, 0.4092]], "relaxed_in": "r²SCAN", "starting_structure": "a calculated one from the Alexandria database"}, "ground_state": {"method": "r²SCAN", "program": "dft", "energy_above_hull_meV_per_atom": 54, "band_gap_eV": 1.89, "band_gap_with_spin_orbit_eV": 1.84, "magnetic_order": "none"}, "run_times": {"this_property": ["HSE06 single point with band energies (20 atoms, 36 k-points, bands at 4 k-points): 47 s on 16 vCPUs (AMD EPYC).", "HSE06 single point (20 atoms, 12 k-points): 16 s on 16 vCPUs (AMD EPYC).", "HSE06+SOC single point (20 atoms, 12 k-points): 82 s on 16 vCPUs (AMD EPYC).", "Together these used 39 vCPU-minutes."]}}